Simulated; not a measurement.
{"series": "on α-cristobalite SiO₂(101) with 4.9 single silanols per nm²: first GaMe₃ binds at O–H and loses Me as CH₄; then H₂O replaces the grafted group's Me with OH, releasing CH₄ (twice); and in this step ZrL₄ binds at the grafted group's O–H and loses L as HL", "what_changes": "the ligand L", "about": "These values are gathered from the members' own records, and the series may have further members that aren't given here. A pair of members is compared in the methods that have both. The methods disagree on it if two put it in opposite orders, each by more than any stated margin, and it's otherwise too close to tell if one is within that margin. Signs are counted likewise. A percentage is null where the mean size is within the margin. Agreement between methods doesn't show that they're right.", "quantities": [{"quantity": "the largest rise on the whole way from the reactants to the products, any desorption included, in eV", "methods_and_checks": [{"for": ["Cl"], "about": "Plane-wave PAW DFT on slabs in VASP 6.6.1, with no zero-point terms. A learned potential proposed the structures, r²SCAN+rVV10 converged them, and any other method is a single point on those. This sort of step missed our check against measurements. Against 4 measured apparent activation energies, of silanes with silica's OH and of water with Al–CH₃, with zero-point terms added, r²SCAN+rVV10 was off by 0.27 eV on average (31% of their mean size), and too low in 2. On the same structures the error was 0.26 eV (30%) in HSE06-D3(BJ), 0.28 eV (33%) in rev-vdW-DF2, 0.48 eV (56%) in RPBE. Of 5 differences over 0.3 eV between those cases, r²SCAN+rVV10 had the right sign in 3, and was off by 0.45 eV (55%) on average. One reference was measured in supercritical CO₂, and one is our slope through two measured rates. No barrier of a metal precursor, or on a nitride, was checked. As a rough test of energies, one molecule's ligand exchanges in r²SCAN+rVV10 released this share of a whole cycle's measured heat, which includes the film's condensation: 72% for Al₂O₃. These checks, and any counts of repeated searches, are from calculations in our DFT code, another code. On our DFT code's structures for 81 cases, VASP's barriers and energies differed from that code's by a mean 0.016 eV in r²SCAN+rVV10 (1.4% of their mean size), by 0.009 eV or less in HSE06-D3(BJ) and RPBE (under 1%), and by 0.031 eV in rev-vdW-DF2 (3%). In the 38 quickest of 64 cases that were repeated whole, r²SCAN+rVV10's values differed by a median 0.013 eV (1%). But three of those searches ended with another path or site, and had values up to fourfold, or 1.5 eV, apart. RPBE has no dispersion term, so can put a state that dispersion binds, as it does a large adsorbed molecule, far too high. The methods' agreement is therefore also counted without it."}, {"for": ["NMe₂"], "about": "Plane-wave PAW DFT on slabs in VASP 6.6.1, with no zero-point terms. A learned potential proposed the structures, r²SCAN+rVV10 converged them, and any other method is a single point on those. This sort of step missed our check against measurements. Against 4 measured apparent activation energies, of silanes with silica's OH and of water with Al–CH₃, with zero-point terms added, r²SCAN+rVV10 was off by 0.27 eV on average (31% of their mean size), and too low in 2. On the same structures the error was 0.26 eV (30%) in HSE06-D3(BJ), 0.28 eV (33%) in rev-vdW-DF2, 0.48 eV (56%) in RPBE. Of 5 differences over 0.3 eV between those cases, r²SCAN+rVV10 had the right sign in 3, and was off by 0.45 eV (55%) on average. One reference was measured in supercritical CO₂, and one is our slope through two measured rates. No barrier of a metal precursor, or on a nitride, was checked. As a rough test of energies, one molecule's ligand exchanges in r²SCAN+rVV10 released this share of a whole cycle's measured heat, which includes the film's condensation: 72% for Al₂O₃. These checks, and any counts of repeated searches, are from calculations in our DFT code, another code. On our DFT code's structures for 81 cases, VASP's barriers and energies differed from that code's by a mean 0.016 eV in r²SCAN+rVV10 (1.4% of their mean size), by 0.009 eV or less in HSE06-D3(BJ) and RPBE (under 1%), and by 0.031 eV in rev-vdW-DF2 (3%). In the 38 quickest of 64 cases that were repeated whole, r²SCAN+rVV10's values differed by a median 0.013 eV (1%). But three of those searches ended with another path or site, and had values up to fourfold, or 1.5 eV, apart. RPBE has no dispersion term, so can put a state that dispersion binds, as it does a large adsorbed molecule, far too high. The methods' agreement is therefore also counted without it. A value “on a cluster” is a hybrid's on the slab, corrected to the named method on a cluster that is cut from it, and so isn't independent of that hybrid's."}], "members": [{"member": "Cl", "note": "Its own record lists a doubt. It counts from a metastable hydroxide, unlike some other steps on grafted hydroxides, so a difference from those can be that of their forms. In such a lowest product the bridging O usually keeps an H, and the graft can gain a further bond to the surface, which the value includes.", "r²SCAN+rVV10": 1.33, "HSE06-D3(BJ)": 1.3, "rev-vdW-DF2": 1.17, "RPBE": 0.87}, {"member": "NMe₂", "note": "Its own record lists a doubt. Its largest rise ends at a product far above its lowest. It counts from a metastable hydroxide, unlike some other steps on grafted hydroxides, so a difference from those can be that of their forms. In such a lowest product the bridging O usually keeps an H, and the graft can gain a further bond to the surface, which the value includes. DFT also found a path with no barrier, whose end or products lie higher.", "r²SCAN+rVV10": 1.81, "HSE06-D3(BJ)": 1.74, "rev-vdW-DF2": 1.71, "RPBE": 0.82, "ωB97M-V on a cluster": 1.85}], "agreement": {"margin": 0.03, "all methods but RPBE and ωB97M-V on a cluster": {"on_each_member's_sign": {"agree": 2, "disagree": 0}, "on_each_pair's_order": {"agree": 1, "disagree": 0}}, "all methods": {"on_each_member's_sign": {"agree": 2, "disagree": 0}, "on_each_pair's_order": {"agree": 0, "disagree": 1}}, "HSE06-D3(BJ) against r²SCAN+rVV10": {"on_each_member's_sign": {"agree": 2, "disagree": 0}, "on_each_pair's_order": {"agree": 1, "disagree": 0}, "mean_difference": -0.05, "mean_absolute_difference_as_percent_of_the_mean_size": 3.2, "mean_absolute_difference_in_changes_between_members_as_percent_of_their_mean_size": 8.3}, "rev-vdW-DF2 against r²SCAN+rVV10": {"on_each_member's_sign": {"agree": 2, "disagree": 0}, "on_each_pair's_order": {"agree": 1, "disagree": 0}, "mean_difference": -0.13, "mean_absolute_difference_as_percent_of_the_mean_size": 8.3, "mean_absolute_difference_in_changes_between_members_as_percent_of_their_mean_size": 12.5}, "RPBE against r²SCAN+rVV10": {"on_each_member's_sign": {"agree": 2, "disagree": 0}, "on_each_pair's_order": {"agree": 0, "disagree": 1}, "mean_difference": -0.725, "mean_absolute_difference_as_percent_of_the_mean_size": 46.2, "mean_absolute_difference_in_changes_between_members_as_percent_of_their_mean_size": 110.4}}}, {"quantity": "the adsorption energy, in eV", "methods_and_checks": [{"for": ["Cl"], "about": "Plane-wave PAW DFT on slabs in VASP 6.6.1, with no zero-point terms. A learned potential proposed the structures, r²SCAN+rVV10 converged them, and any other method is a single point on those. This sort of step missed our check against measurements. Against 4 measured apparent activation energies, of silanes with silica's OH and of water with Al–CH₃, with zero-point terms added, r²SCAN+rVV10 was off by 0.27 eV on average (31% of their mean size), and too low in 2. On the same structures the error was 0.26 eV (30%) in HSE06-D3(BJ), 0.28 eV (33%) in rev-vdW-DF2, 0.48 eV (56%) in RPBE. Of 5 differences over 0.3 eV between those cases, r²SCAN+rVV10 had the right sign in 3, and was off by 0.45 eV (55%) on average. One reference was measured in supercritical CO₂, and one is our slope through two measured rates. No barrier of a metal precursor, or on a nitride, was checked. As a rough test of energies, one molecule's ligand exchanges in r²SCAN+rVV10 released this share of a whole cycle's measured heat, which includes the film's condensation: 72% for Al₂O₃. These checks, and any counts of repeated searches, are from calculations in our DFT code, another code. On our DFT code's structures for 81 cases, VASP's barriers and energies differed from that code's by a mean 0.016 eV in r²SCAN+rVV10 (1.4% of their mean size), by 0.009 eV or less in HSE06-D3(BJ) and RPBE (under 1%), and by 0.031 eV in rev-vdW-DF2 (3%). In the 38 quickest of 64 cases that were repeated whole, r²SCAN+rVV10's values differed by a median 0.013 eV (1%). But three of those searches ended with another path or site, and had values up to fourfold, or 1.5 eV, apart. RPBE has no dispersion term, so can put a state that dispersion binds, as it does a large adsorbed molecule, far too high. The methods' agreement is therefore also counted without it."}, {"for": ["NMe₂"], "about": "Plane-wave PAW DFT on slabs in VASP 6.6.1, with no zero-point terms. A learned potential proposed the structures, r²SCAN+rVV10 converged them, and any other method is a single point on those. This sort of step missed our check against measurements. Against 4 measured apparent activation energies, of silanes with silica's OH and of water with Al–CH₃, with zero-point terms added, r²SCAN+rVV10 was off by 0.27 eV on average (31% of their mean size), and too low in 2. On the same structures the error was 0.26 eV (30%) in HSE06-D3(BJ), 0.28 eV (33%) in rev-vdW-DF2, 0.48 eV (56%) in RPBE. Of 5 differences over 0.3 eV between those cases, r²SCAN+rVV10 had the right sign in 3, and was off by 0.45 eV (55%) on average. One reference was measured in supercritical CO₂, and one is our slope through two measured rates. No barrier of a metal precursor, or on a nitride, was checked. As a rough test of energies, one molecule's ligand exchanges in r²SCAN+rVV10 released this share of a whole cycle's measured heat, which includes the film's condensation: 72% for Al₂O₃. These checks, and any counts of repeated searches, are from calculations in our DFT code, another code. On our DFT code's structures for 81 cases, VASP's barriers and energies differed from that code's by a mean 0.016 eV in r²SCAN+rVV10 (1.4% of their mean size), by 0.009 eV or less in HSE06-D3(BJ) and RPBE (under 1%), and by 0.031 eV in rev-vdW-DF2 (3%). In the 38 quickest of 64 cases that were repeated whole, r²SCAN+rVV10's values differed by a median 0.013 eV (1%). But three of those searches ended with another path or site, and had values up to fourfold, or 1.5 eV, apart. RPBE has no dispersion term, so can put a state that dispersion binds, as it does a large adsorbed molecule, far too high. The methods' agreement is therefore also counted without it. A value “on a cluster” is a hybrid's on the slab, corrected to the named method on a cluster that is cut from it, and so isn't independent of that hybrid's."}], "members": [{"member": "Cl", "note": "Its own record lists a doubt. It counts from a metastable hydroxide, unlike some other steps on grafted hydroxides, so a difference from those can be that of their forms. In such a lowest product the bridging O usually keeps an H, and the graft can gain a further bond to the surface, which the value includes.", "r²SCAN+rVV10": -1.76, "HSE06-D3(BJ)": -1.8, "rev-vdW-DF2": -1.5, "RPBE": -0.36}, {"member": "NMe₂", "note": "Its own record lists a doubt. In its adsorbed state a bond of the surface's own has already changed. Its largest rise ends at a product far above its lowest. It counts from a metastable hydroxide, unlike some other steps on grafted hydroxides, so a difference from those can be that of their forms. In such a lowest product the bridging O usually keeps an H, and the graft can gain a further bond to the surface, which the value includes.", "r²SCAN+rVV10": -2.45, "HSE06-D3(BJ)": -2.41, "rev-vdW-DF2": -2.22, "RPBE": -0.58, "ωB97M-V on a cluster": -2.56}], "agreement": {"margin": 0.03, "all methods but RPBE and ωB97M-V on a cluster": {"on_each_member's_sign": {"agree": 2, "disagree": 0}, "on_each_pair's_order": {"agree": 1, "disagree": 0}}, "all methods": {"on_each_member's_sign": {"agree": 2, "disagree": 0}, "on_each_pair's_order": {"agree": 1, "disagree": 0}}, "HSE06-D3(BJ) against r²SCAN+rVV10": {"on_each_member's_sign": {"agree": 2, "disagree": 0}, "on_each_pair's_order": {"agree": 1, "disagree": 0}, "mean_difference": 0.0, "mean_absolute_difference_as_percent_of_the_mean_size": 1.9, "mean_absolute_difference_in_changes_between_members_as_percent_of_their_mean_size": 11.6}, "rev-vdW-DF2 against r²SCAN+rVV10": {"on_each_member's_sign": {"agree": 2, "disagree": 0}, "on_each_pair's_order": {"agree": 1, "disagree": 0}, "mean_difference": 0.245, "mean_absolute_difference_as_percent_of_the_mean_size": 11.6, "mean_absolute_difference_in_changes_between_members_as_percent_of_their_mean_size": 4.3}, "RPBE against r²SCAN+rVV10": {"on_each_member's_sign": {"agree": 2, "disagree": 0}, "on_each_pair's_order": {"agree": 1, "disagree": 0}, "mean_difference": 1.64, "mean_absolute_difference_as_percent_of_the_mean_size": 77.7, "mean_absolute_difference_in_changes_between_members_as_percent_of_their_mean_size": 68.1}}}, {"quantity": "the reaction energy, in eV", "methods_and_checks": [{"for": ["Cl"], "about": "Plane-wave PAW DFT on slabs in VASP 6.6.1, with no zero-point terms. A learned potential proposed the structures, r²SCAN+rVV10 converged them, and any other method is a single point on those. This sort of step missed our check against measurements. Against 4 measured apparent activation energies, of silanes with silica's OH and of water with Al–CH₃, with zero-point terms added, r²SCAN+rVV10 was off by 0.27 eV on average (31% of their mean size), and too low in 2. On the same structures the error was 0.26 eV (30%) in HSE06-D3(BJ), 0.28 eV (33%) in rev-vdW-DF2, 0.48 eV (56%) in RPBE. Of 5 differences over 0.3 eV between those cases, r²SCAN+rVV10 had the right sign in 3, and was off by 0.45 eV (55%) on average. One reference was measured in supercritical CO₂, and one is our slope through two measured rates. No barrier of a metal precursor, or on a nitride, was checked. As a rough test of energies, one molecule's ligand exchanges in r²SCAN+rVV10 released this share of a whole cycle's measured heat, which includes the film's condensation: 72% for Al₂O₃. These checks, and any counts of repeated searches, are from calculations in our DFT code, another code. On our DFT code's structures for 81 cases, VASP's barriers and energies differed from that code's by a mean 0.016 eV in r²SCAN+rVV10 (1.4% of their mean size), by 0.009 eV or less in HSE06-D3(BJ) and RPBE (under 1%), and by 0.031 eV in rev-vdW-DF2 (3%). In the 38 quickest of 64 cases that were repeated whole, r²SCAN+rVV10's values differed by a median 0.013 eV (1%). But three of those searches ended with another path or site, and had values up to fourfold, or 1.5 eV, apart. RPBE has no dispersion term, so can put a state that dispersion binds, as it does a large adsorbed molecule, far too high. The methods' agreement is therefore also counted without it."}, {"for": ["NMe₂"], "about": "Plane-wave PAW DFT on slabs in VASP 6.6.1, with no zero-point terms. A learned potential proposed the structures, r²SCAN+rVV10 converged them, and any other method is a single point on those. This sort of step missed our check against measurements. Against 4 measured apparent activation energies, of silanes with silica's OH and of water with Al–CH₃, with zero-point terms added, r²SCAN+rVV10 was off by 0.27 eV on average (31% of their mean size), and too low in 2. On the same structures the error was 0.26 eV (30%) in HSE06-D3(BJ), 0.28 eV (33%) in rev-vdW-DF2, 0.48 eV (56%) in RPBE. Of 5 differences over 0.3 eV between those cases, r²SCAN+rVV10 had the right sign in 3, and was off by 0.45 eV (55%) on average. One reference was measured in supercritical CO₂, and one is our slope through two measured rates. No barrier of a metal precursor, or on a nitride, was checked. As a rough test of energies, one molecule's ligand exchanges in r²SCAN+rVV10 released this share of a whole cycle's measured heat, which includes the film's condensation: 72% for Al₂O₃. These checks, and any counts of repeated searches, are from calculations in our DFT code, another code. On our DFT code's structures for 81 cases, VASP's barriers and energies differed from that code's by a mean 0.016 eV in r²SCAN+rVV10 (1.4% of their mean size), by 0.009 eV or less in HSE06-D3(BJ) and RPBE (under 1%), and by 0.031 eV in rev-vdW-DF2 (3%). In the 38 quickest of 64 cases that were repeated whole, r²SCAN+rVV10's values differed by a median 0.013 eV (1%). But three of those searches ended with another path or site, and had values up to fourfold, or 1.5 eV, apart. RPBE has no dispersion term, so can put a state that dispersion binds, as it does a large adsorbed molecule, far too high. The methods' agreement is therefore also counted without it. A value “on a cluster” is a hybrid's on the slab, corrected to the named method on a cluster that is cut from it, and so isn't independent of that hybrid's."}], "members": [{"member": "Cl", "note": "Its own record lists a doubt. It counts from a metastable hydroxide, unlike some other steps on grafted hydroxides, so a difference from those can be that of their forms. In such a lowest product the bridging O usually keeps an H, and the graft can gain a further bond to the surface, which the value includes.", "r²SCAN+rVV10": -0.86, "HSE06-D3(BJ)": -0.89, "rev-vdW-DF2": -0.73, "RPBE": -0.39}, {"member": "NMe₂", "note": "Its own record lists a doubt. Its largest rise ends at a product far above its lowest. It counts from a metastable hydroxide, unlike some other steps on grafted hydroxides, so a difference from those can be that of their forms. In such a lowest product the bridging O usually keeps an H, and the graft can gain a further bond to the surface, which the value includes.", "r²SCAN+rVV10": -2.1, "HSE06-D3(BJ)": -2.11, "rev-vdW-DF2": -1.94, "RPBE": -1.2}], "agreement": {"margin": 0.03, "all methods but RPBE": {"on_each_member's_sign": {"agree": 2, "disagree": 0}, "on_each_pair's_order": {"agree": 1, "disagree": 0}}, "all methods": {"on_each_member's_sign": {"agree": 2, "disagree": 0}, "on_each_pair's_order": {"agree": 1, "disagree": 0}}, "HSE06-D3(BJ) against r²SCAN+rVV10": {"on_each_member's_sign": {"agree": 2, "disagree": 0}, "on_each_pair's_order": {"agree": 1, "disagree": 0}, "mean_difference": -0.02, "mean_absolute_difference_as_percent_of_the_mean_size": 1.4, "mean_absolute_difference_in_changes_between_members_as_percent_of_their_mean_size": 1.6}, "rev-vdW-DF2 against r²SCAN+rVV10": {"on_each_member's_sign": {"agree": 2, "disagree": 0}, "on_each_pair's_order": {"agree": 1, "disagree": 0}, "mean_difference": 0.145, "mean_absolute_difference_as_percent_of_the_mean_size": 9.8, "mean_absolute_difference_in_changes_between_members_as_percent_of_their_mean_size": 2.4}, "RPBE against r²SCAN+rVV10": {"on_each_member's_sign": {"agree": 2, "disagree": 0}, "on_each_pair's_order": {"agree": 1, "disagree": 0}, "mean_difference": 0.685, "mean_absolute_difference_as_percent_of_the_mean_size": 46.3, "mean_absolute_difference_in_changes_between_members_as_percent_of_their_mean_size": 34.7}}}]}